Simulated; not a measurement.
{"material": "LuPb3", "space_group": "Pm-3m (221)", "method": "Plane-wave PAW DFT in our DFT code, on a perfect, fully ordered crystal, which may really be disordered, or stable only at another pressure or temperature. The main method, r²SCAN, relaxed it at 0 K within its space group, and searched its primitive cell for a lower electronic or magnetic state. Its Fermi surface is in r²SCAN, PBEsol, LAK (the meta-GGA of Lebeda, Aschebrock and Kümmel), HSE06 and r²SCAN with spin–orbit coupling, all from that structure and any moments, with no further search. Spin–orbit coupling is left out unless it's named. The interpolated bands were cut into sheets at a row of energies, for a thermal mean at 295 K, and Chambers's formula was summed over the electrons' semiclassical orbits on them, without magnetic breakdown. Except in any section on phonons, the scattering isn't calculated. Every state is assumed to have either the same mean free path λ or the same relaxation time, whose size then cancels from the weak-field Hall coefficient. In r²SCAN, PBEsol, LAK and HSE06 the sheets are the program's coarser ones, since the run with the usual ones failed. The Hall tensors for assumed scattering in r²SCAN, PBEsol, LAK and HSE06, at 295 K, and any bands' parts of them, come instead from further runs, in which our own code summed the weak-field limit of Chambers's formula over the sheets' triangles, with no orbits. Those sheets were cut at the usual accuracy, though in r²SCAN, PBEsol, LAK and HSE06 without the program's optional refinement.", "definitions": "The Hall tensor R is that of E = (R B) × J, and is negative for electrons. Its mean is a third of its trace. The Hall density is 1/|eR|, from that mean, and counts the carriers only for a single round pocket. ρλ is the resistivity times an equal path, and its mean is that of the mean conductivity. The Hall mobility is the size of the mean R over the mean resistivity, so in an anisotropic metal it mixes directions. It's left out where the anisotropy is extreme, or puts it above the mobility for every choice of axes. The ballistic conductance is per area of the named plane. x lies along a, y in the plane of a and b, and z at right angles to both.", "tests": "Our tests, as shares of a Hall tensor's largest component (or of 0.5e-10 m³/C, if that is more), for assumed scattering: in the main method, finer meshes and sheets moved about 4,000 metals' tensors at 0 K by a median 0.3%, about one in 100 by over 10%, and the worst by 56%. Our own sum over the triangles stands in for the orbits where the usual sheets failed, where ρλ differs over tenfold between directions, or where the tensors at 0 and 295 K lie very far apart. In PBEsol, VASP with BoltzTraP2 repeated 131 cells of up to 8 atoms within a median 2.5% for equal paths and 5% for equal times, though a tenth were over about 20% off, and the worst 73%. The finer settings moved the mean transverse magnetoresistance at 100 T nm by a median 0.3% of itself and up to 20%, where it's over 0.001%. HSE06's k-mesh is twice as coarse as the others', and neither it nor the phonons' meshes were tested.", "lab_check": "Our Hall coefficients missed their lab check, which was fixed beforehand for equal paths. In 15 nonmagnetic compounds at room temperature, two of them silicides and none an aluminide, the main method's differed from the measured ones by a median 59%, with one sign wrong, and 5 of 14 elements' signs were wrong too. For equal times the compounds' differed by 57%, with no sign wrong. With the phonons' own scattering they differed by 39%, with no sign wrong, in the 14 that gave a value. Most of the measurements are of films or were read off figures, and three doubtful ones were left out. Other studies of three of our worst misses, which we looked for only afterwards, differ from those used by up to tenfold and lie nearer to ours, so these figures may overstate our errors up to twofold.", "series": ["Crystals in Pm-3m with 3 Pb and 1 X in the primitive cell: Hall coefficients", "Crystals in Pm-3m with 1 Lu and 3 X in the primitive cell: Hall coefficients"], "with_the_phonons'_scattering": {"method": "The linearised Boltzmann equation was solved at 295 K, at each functional's own 0 K lattice and without spin–orbit coupling, with harmonic phonons and their couplings from density-functional perturbation theory. It leaves out thermal expansion, anharmonicity, defects and all other scattering. The mean free path is ρλ over the resistivity, averaged over three axes.", "doubts": ["Some of these results are doubtful; see the notes after them."], "by_method": {"r²SCAN": {"Hall_coefficient_1e-10_m3_C": 0.687, "resistivity_uohm_cm": 31.9, "mean_free_path_nm": 3.11, "Hall_mobility_cm2_V_s": 2.2, "cell_lengths_A": [4.827, 4.827, 4.827]}, "PBEsol": {"Hall_coefficient_1e-10_m3_C": 1.11, "resistivity_uohm_cm": 25.9, "mean_free_path_nm": 3.81, "Hall_mobility_cm2_V_s": 4.3, "cell_lengths_A": [4.782, 4.782, 4.782]}, "RPBE": {"Hall_coefficient_1e-10_m3_C": 1.22, "resistivity_uohm_cm": 38.0, "mean_free_path_nm": 2.72, "Hall_mobility_cm2_V_s": 3.2, "cell_lengths_A": [4.937, 4.937, 4.937]}}, "the_resistivity's_lab_check": "This method missed its lab check. At room temperature the main method differed from the measured phonon-limited resistivities of 10 compounds by a factor of 1.6 on average (7 too low). Studies of one compound can differ by 70%. It differed from 16 less certain values, most of which include defects' resistance, by a factor of 1.9 on average (15 too low).", "notes_on_the_results": {"doubts": ["In r²SCAN the program warned that its phonons hadn't converged with their meshes."]}}, "Hall_coefficient_at_295_K_for_assumed_scattering_1e-10_m3_C": {"r²SCAN": {"equal_mean_free_paths": 2.43, "equal_relaxation_times": 0.992}, "PBEsol": {"equal_mean_free_paths": 3.06, "equal_relaxation_times": 1.25}, "LAK": {"equal_mean_free_paths": 2.31, "equal_relaxation_times": 0.931}, "HSE06": {"equal_mean_free_paths": 2.5, "equal_relaxation_times": 1.06}, "r²SCAN with spin–orbit coupling": {"equal_mean_free_paths": 9.14, "equal_relaxation_times": 4.78}}, "its_mean_for_equal_paths": {"sign": "All 5 methods with a value have it positive, though they share that assumption.", "range_across_methods_1e-10_m3_C": 6.83, "as_percent_of_their_mean_size": 180.0}, "from_that_mean": {"r²SCAN": {"sign": "as of holes", "Hall_density_1e22_per_cm3": 2.57, "Hall_density_per_atom": 0.722, "Hall_mobility_for_each_nm_of_path_cm2_V_s": 2.45}, "PBEsol": {"sign": "as of holes", "Hall_density_1e22_per_cm3": 2.04, "Hall_density_per_atom": 0.574, "Hall_mobility_for_each_nm_of_path_cm2_V_s": 3.05}, "LAK": {"sign": "as of holes", "Hall_density_1e22_per_cm3": 2.7, "Hall_density_per_atom": 0.758, "Hall_mobility_for_each_nm_of_path_cm2_V_s": 2.34}, "HSE06": {"sign": "as of holes", "Hall_density_1e22_per_cm3": 2.49, "Hall_density_per_atom": 0.701, "Hall_mobility_for_each_nm_of_path_cm2_V_s": 2.55}, "r²SCAN with spin–orbit coupling": {"sign": "as of holes", "Hall_density_1e22_per_cm3": 0.683, "Hall_density_per_atom": 0.192, "Hall_mobility_for_each_nm_of_path_cm2_V_s": 6.49}}, "by_band_in_r²SCAN_for_equal_paths": {"about": "The bands near the Fermi level, upwards in energy, but for those with next to no part. Two that a screw axis sticks together on a face of the zone count as one.", "bands": [{"percent_of_the_conductivity": 4.0, "part_of_the_mean_Hall_coefficient_1e-10_m3_C": 0.277}, {"percent_of_the_conductivity": 89.0, "part_of_the_mean_Hall_coefficient_1e-10_m3_C": 3.43}, {"percent_of_the_conductivity": 7.1, "part_of_the_mean_Hall_coefficient_1e-10_m3_C": -1.28}]}, "magnetoresistance": {"about": "The rise of the resistivity in a field, in % and to no finer than 0.001, for equal paths. It depends only on the field times the path. A mean is over fields and currents along x, y and z. These values have no lab check.", "transverse_mean": {"r²SCAN": {"100 T nm": 2.9, "1000 T nm": 54.0}, "PBEsol": {"100 T nm": 3.0, "1000 T nm": 57.0}, "LAK": {"100 T nm": 2.8, "1000 T nm": 54.0}, "HSE06": {"100 T nm": 2.9, "1000 T nm": 54.0}, "r²SCAN with spin–orbit coupling": {"100 T nm": 1.7, "1000 T nm": 32.0}}, "longitudinal_mean": {"r²SCAN": {"100 T nm": 2.1, "1000 T nm": 31.0}, "PBEsol": {"100 T nm": 2.2, "1000 T nm": 31.0}, "LAK": {"100 T nm": 2.1, "1000 T nm": 30.0}, "HSE06": {"100 T nm": 2.1, "1000 T nm": 29.0}, "r²SCAN with spin–orbit coupling": {"100 T nm": 1.3, "1000 T nm": 21.0}}}, "Fermi_surface": {"r²SCAN": {"rho_lambda_1e-16_ohm_m2": 9.93, "mean_speed_1e5_m_s": 10.2, "ballistic_conductance_1e15_S_m2": {"(001)": 0.764, "(110)": 0.744, "(111)": 0.742}}, "PBEsol": {"rho_lambda_1e-16_ohm_m2": 10.0, "mean_speed_1e5_m_s": 9.32, "ballistic_conductance_1e15_S_m2": {"(001)": 0.758, "(110)": 0.74, "(111)": 0.733}}, "LAK": {"rho_lambda_1e-16_ohm_m2": 9.9, "mean_speed_1e5_m_s": 10.3, "ballistic_conductance_1e15_S_m2": {"(001)": 0.766, "(110)": 0.747, "(111)": 0.745}}, "HSE06": {"rho_lambda_1e-16_ohm_m2": 9.81, "mean_speed_1e5_m_s": 11.1, "ballistic_conductance_1e15_S_m2": {"(001)": 0.772, "(110)": 0.754, "(111)": 0.752}}, "r²SCAN with spin–orbit coupling": {"rho_lambda_1e-16_ohm_m2": 14.1, "mean_speed_1e5_m_s": 7.64, "ballistic_conductance_1e15_S_m2": {"(001)": 0.535, "(110)": 0.531, "(111)": 0.522}}}, "at_0_K": {"Hall_coefficient_1e-10_m3_C": {"r²SCAN": {"equal_mean_free_paths": 2.44, "equal_relaxation_times": 1.02}}, "largest_change_of_a_component_with_finer_meshes_and_sheets_in_r²SCAN": {"equal_mean_free_paths": {"1e-10_m3_C": 0.007, "percent_of_the_largest_component": 0.3}, "equal_relaxation_times": {"1e-10_m3_C": 0.006, "percent_of_the_largest_component": 0.6}}}, "copper_calculated_likewise": {"Hall_coefficient_at_295_K_1e-10_m3_C": {"with_the_phonons'_scattering": {"r²SCAN": -0.399, "PBEsol": -0.389, "RPBE": -0.477}, "equal_mean_free_paths": {"r²SCAN": -0.357, "PBEsol": -0.358, "LAK": -0.35, "HSE06": -0.375}, "equal_relaxation_times": {"r²SCAN": -0.452, "PBEsol": -0.453, "LAK": -0.444, "HSE06": -0.472}}, "transverse_magnetoresistance_at_100_T_nm_percent": {"r²SCAN": 0.027, "PBEsol": 0.027, "LAK": 0.027, "HSE06": 0.028}}, "structure_in_r²SCAN": {"conventional_cell": {"lengths_A": [4.8272, 4.8272, 4.8272], "angles_deg": [90.0, 90.0, 90.0]}, "primitive_vectors_A": [[4.8272, 0.0, 0.0], [0.0, 4.8272, 0.0], [0.0, 0.0, 4.8272]], "fractional_sites": [["Lu", 0.0, 0.0, 0.0], ["Pb", 0.0, 0.5, 0.5], ["Pb", 0.5, 0.0, 0.5], ["Pb", 0.5, 0.5, 0.0]]}, "run_times": ["r²SCAN relaxation of the crystal, with a search for lower electronic states, in our DFT code (4 atoms): 44 s on 32 vCPUs (Intel Xeon).", "r²SCAN Fermi sheets at 295 K, with their orbits in a magnetic field, in our DFT code, in which at least one calculation stopped for want of memory: 22 s on 16 vCPUs (AMD EPYC).", "r²SCAN Fermi sheets at 295 K, with their orbits in a magnetic field, in our DFT code (4 atoms): 49 s on 16 vCPUs (AMD EPYC).", "r²SCAN Fermi sheets at 0 K, with their orbits in a magnetic field, in our DFT code, 2 runs (4 atoms): 14 to 56 s each on 16 vCPUs (AMD EPYC, AMD EPYC 9R45).", "PBEsol Fermi sheets at 295 K, with their orbits in a magnetic field, in our DFT code, in which at least one calculation stopped for want of memory: 26 s on 16 vCPUs (AMD EPYC 9755).", "PBEsol Fermi sheets at 295 K, with their orbits in a magnetic field, in our DFT code (4 atoms): 39 s on 16 vCPUs (Intel Xeon).", "LAK Fermi sheets at 295 K, with their orbits in a magnetic field, in our DFT code, in which at least one calculation stopped for want of memory: 16 s on 16 vCPUs (AMD EPYC).", "LAK Fermi sheets at 295 K, with their orbits in a magnetic field, in our DFT code (4 atoms): 88 s on 16 vCPUs (Intel Xeon).", "HSE06 Fermi sheets at 295 K, with their orbits in a magnetic field, in our DFT code, in which at least one calculation stopped for want of memory: 57 s on 16 vCPUs (Intel Xeon).", "HSE06 Fermi sheets at 295 K, with their orbits in a magnetic field, in our DFT code (4 atoms): 77 s on 16 vCPUs (AMD EPYC 9755).", "r²SCAN with spin–orbit coupling Fermi sheets at 295 K, with their orbits in a magnetic field, in our DFT code (4 atoms): 228 s on 16 vCPUs (Intel Xeon).", "r²SCAN phonons and their Hall coefficient, in our DFT code (4 atoms): 411 s on 32 vCPUs (AMD EPYC).", "PBEsol relaxation of the crystal, with a search for lower electronic states, in our DFT code (4 atoms): 24 s on 32 vCPUs (Intel Xeon).", "PBEsol phonons and their Hall coefficient, in our DFT code (4 atoms): 389 s on 32 vCPUs (Intel Xeon).", "RPBE relaxation of the crystal, with a search for lower electronic states, in our DFT code (4 atoms): 21 s on 32 vCPUs (Intel Xeon).", "RPBE phonons and their Hall coefficient, in our DFT code (4 atoms): 382 s on 32 vCPUs (AMD EPYC).", "r²SCAN Fermi sheets at 295 K, for the sum over their triangles, in our DFT code (4 atoms): 121 s on 16 vCPUs (Intel Xeon).", "PBEsol Fermi sheets at 295 K, for the sum over their triangles, in our DFT code (4 atoms): 20 s on 16 vCPUs (AMD EPYC).", "LAK Fermi sheets at 295 K, for the sum over their triangles, in our DFT code (4 atoms): 24 s on 16 vCPUs (AMD EPYC).", "HSE06 Fermi sheets at 295 K, for the sum over their triangles, in our DFT code (4 atoms): 37 s on 16 vCPUs (Intel Xeon)."]}